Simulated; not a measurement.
{"formula": "MgHgSe2", "space_group": "P3m1", "property": "surface energy and band edges", "of": {"face": "(0 1 -1 1)", "terminations": ["Mg, with Se at 0.74 Å beneath it as cut", "Hg, with Se at 1.54 Å beneath it as cut"]}, "method": {"name": "r²SCAN+rVV10 on a slab", "program": "dft"}, "notes": ["The cut breaks 5.9 Hg–Se (2.65 to 2.66 Å) and 3.0 Mg–Se (2.58 Å) bonds per nm², for the two new faces together.", "The slab's two sides differ, so its energy and stress are their means, and any pair of numbers is in the order of the terminations.", "The slab is bare and stoichiometric. A learned potential (PET-OMat) chose its cut.", "The values leave out spin–orbit coupling.", "The remaining notes are on the crystal's structure and ground state.", "Without spin–orbit coupling, a narrow gap in r²SCAN+rVV10 of a compound of Sb, Te, Hg or Tl can be too wide as well as too narrow."], "caution": "Some of these results are doubtful; see the notes after them.", "values": {"mean_surface_energy_J_per_m2": null, "ionisation_energy_eV": null, "electron_affinity_eV": null}, "structure": {"cell": {"a": 4.279, "c": 6.94}, "sites": [["Mg", "1a", 0, 0, 0], ["Hg", "1b", "1/3", "2/3", 0.4892], ["Se", "1a", 0, 0, 0.6283], ["Se", "1b", "1/3", "2/3", 0.106]], "relaxed_in": "r²SCAN+rVV10", "starting_structure": "a calculated one from the Open Quantum Materials Database", "slab": {"atoms": 56, "thickness_A": 22.9, "surface_cell": {"a": 8.15, "b": 8.56, "gamma": 74.8}}}, "ground_state": {"method": "r²SCAN+rVV10", "program": "dft", "energy_above_hull_meV_per_atom": 38, "magnetic_order": "none"}, "notes_on_the_results": {"notes": ["As cut, the slab has an electric field inside, from a polar cut or from charge that passes between its sides, and it wasn't relaxed. Another termination of this face needn't have one. Such a field tilts a slab's levels, and makes its energy depend on its thickness. So its figures are unreliable, and none is given as a value."], "on_the_method": {"known_error": "None applies, since it gives no value."}}, "run_times": {"this_property": ["The learned potential PET-OMat, first guess at the structure, which DFT may not use (4 atoms): 9 s on 4 vCPUs (Intel Xeon).", "The learned potential PET-OMat, screening and relaxations of candidate slabs, 4 runs (at most 128 atoms): from 38 s (1 face) to 1.9 min (12 faces) on 16 vCPUs, summing to 4.5 min.", "r²SCAN+rVV10 single point, 16 runs: from 16 s (16 atoms, 35 k-points, cell with vacuum) to 5.8 min (56 atoms, 49 k-points, cell with vacuum) on 16 vCPUs (AMD EPYC), summing to 26 min.", "r²SCAN+rVV10 single point, 7 runs: from 13 s (4 atoms, 320 k-points) to 1.7 min (4 atoms, 1,820 k-points) on 4 vCPUs (AMD EPYC), summing to 4.2 min.", "r²SCAN+rVV10 relaxation in a fixed cell, 4 runs (cell with vacuum): from 24 s (16 atoms, 24 k-points, 6 steps) to 58 s (40 atoms, 12 k-points, 5 steps) on 16 vCPUs (AMD EPYC), summing to 2.7 min.", "r²SCAN+rVV10 single point with band energies, 2 runs (cell with vacuum): 44 s (24 atoms, 35 k-points, bands at 26 k-points) and 81 s (40 atoms, 20 k-points, bands at 20 k-points) on 16 vCPUs (AMD EPYC).", "r²SCAN+rVV10 single point with band energies, 2 runs (4 atoms, bands at 1 k-point): 9 s (196 k-points) and 9 s (240 k-points) on 4 vCPUs (AMD EPYC).", "HSE06 single point (4 atoms, 196 k-points): 11 s on 16 vCPUs (AMD EPYC).", "HSE06 single point, 2 runs (cell with vacuum): 48 s (16 atoms, 12 k-points) and 2.1 min (28 atoms, 9 k-points) on 16 vCPUs (AMD EPYC).", "Together these used 11 vCPU-hours.", "These runs were for 6 cuts of its faces together."]}}